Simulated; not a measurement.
{"formula": "Nb2O5", "space_group": "C2/c", "property": "a dopant's or impurity's charge states, levels and formation energy", "of": {"defect": "interstitial Cr"}, "series": ["Guests between the atoms in Nb2O5 (C2/c)", "Cr between the atoms in different crystals"], "results": {"r²SCAN": {"method": {"name": "r²SCAN supercell at one k-point, searched from several starting structures in PBEsol, corrected for its size, and set against HSE06's band edges, with the energies of the states that are stable or nearly so from a larger supercell of 168 atoms", "program": "VASP 6.6.1 for the supercells and the alignment of the band edges, and our DFT code for the host's permittivities, gap in HSE06 and competing phases, with our own scripts for the search, the relaxations and the size correction", "known_error": "As it's run here, against 10 measured levels of interstitials (all in Si or Ge), this method was 0.08 eV off on average, or 7% of the gap (18% at worst), where guessing mid-gap is 27% off. Any that it didn't find in the gap (2) count as at its edge. That passed our mark. The tests of the method as it's run here weren't blind: the calculation, and our rules for which values count, were refined after results on those cases had been seen, though nothing was fitted to them. Formation energies were checked only for 8 interstitial 3d metals in Si, and were 0.43 eV (16%) from measured ones on average, and mostly too low.", "formation_energies": "They are VASP's, all raised by 0.07 eV, which is our DFT code's difference from it on single points at a charge of +3, each with its own elements. That is because VASP's PAW files here are lighter. At a charge of +1 the shifted energy still lies about 0.16 eV below our DFT code's."}, "values": {"host_band_gap_in_HSE06_eV": 4.06, "stable_charges": [5, 4, 3, 2, 1, 0], "further_charges_may_be_stable": true, "transition_levels": [{"charges": "+5/+4", "above_valence_band_eV": 1.17, "below_conduction_band_eV": 2.89}, {"charges": "+4/+3", "above_valence_band_eV": 1.62, "below_conduction_band_eV": 2.44}, {"charges": "+3/+2", "above_valence_band_eV": 3.45, "below_conduction_band_eV": 0.61}, {"charges": "+2/+1", "above_valence_band_eV": 3.62, "below_conduction_band_eV": 0.44}, {"charges": "+1/0", "above_valence_band_eV": null, "below_conduction_band_eV": null}], "formation_energy_with_fermi_level_at_valence_band_top_eV": {"+5": -12.24, "+4": -11.07, "+3": -9.45, "+2": -5.99, "+1": -2.37, "0": null}, "formation_energy_with_fermi_level_in_mid_gap_eV": -3.36, "growth_for_these_energies": {"favours_the_defect": "most", "chemical_potentials_from_elements_at_0_K_eV": {"Cr": -1.45}, "in_equilibrium_with": ["solid CrNbO₄ from Alexandria", "solid Nb₁₂O₂₉ from the Materials Project"]}, "unpaired_electrons": {"+5": 1, "+4": 2, "+3": 3, "+2": 2, "+1": 1}, "capture_of_a_carrier": {"charge_before": 4, "captures": "electron", "zero_phonon_line_eV": 2.44, "relaxation_energy_eV": 0.98, "mean_phonon_energy_meV": 70, "huang_rhys_factor": 14.0, "classical_barrier_to_nonradiative_capture_eV": 0.55, "emission_peak_if_radiative_eV": 1.47, "emission_width_at_300_K_eV": 0.66}}, "bader_charges": {"method": "Bader's partition of r²SCAN's density in our DFT code, on VASP's structures and spins, in units of e. They are usually much smaller than formal charges.", "by_the_cell's_charge": {"+6": {"guest": 2.28, "nearest_neighbours": [{"element": "O", "count": 4, "mean_charge": -0.94, "in_the_perfect_crystal": -1.09}]}, "+5": {"guest": 2.19, "nearest_neighbours": [{"element": "O", "count": 5, "mean_charge": -1.06, "in_the_perfect_crystal": -1.1}]}, "+4": {"guest": 2.06, "nearest_neighbours": [{"element": "O", "count": 6, "mean_charge": -1.15, "in_the_perfect_crystal": -1.12}]}, "+3": {"guest": 1.86, "nearest_neighbours": [{"element": "O", "count": 6, "mean_charge": -1.19, "in_the_perfect_crystal": -1.12}]}, "+2": {"guest": 1.8, "nearest_neighbours": [{"element": "O", "count": 6, "in_the_perfect_crystal": -1.12}]}, "+1": {"guest": 1.74, "nearest_neighbours": [{"element": "O", "count": 6, "mean_charge": -1.21, "in_the_perfect_crystal": -1.12}]}}}, "second_code": {"method": "Our DFT code repeated the stable states in r²SCAN as single points on VASP's structures and spins, with its own PAW files and its own energies of the elements. It then searched each for a lower electronic state, with the spin free and the atoms held. The structures, the band edges, any change in a larger supercell and any hydrogen-like estimate are taken from the first calculation, so those aren't checked.", "levels_above_valence_band": {"(+5/+4)": {"VASP_eV": 1.17, "dft_eV": 1.13, "difference_as_percent_of_the_gap": -1.0}, "(+4/+3)": {"VASP_eV": 1.62, "dft_eV": 1.57, "difference_as_percent_of_the_gap": -1.4}, "(+3/+2)": {"VASP_eV": 3.45, "dft_eV": 3.53, "difference_as_percent_of_the_gap": 1.9}, "(+2/+1)": {"VASP_eV": 3.62, "dft_eV": 3.7, "difference_as_percent_of_the_gap": 1.9}}, "formation_energy_from_the_elements_in_mid_gap": {"VASP_eV": -4.88, "dft_eV": -4.8, "difference_as_percent": 1.5}, "search_by_charge": {"+6": "It found no state more than 0.05 eV lower.", "+5": "It found no state more than 0.05 eV lower.", "+4": "It found no state more than 0.05 eV lower.", "+3": "It found no state more than 0.05 eV lower.", "+2": "It found no state more than 0.05 eV lower.", "+1": "It found no state more than 0.05 eV lower."}}}, "HSE06": {"method": {"name": "HSE06 supercell at one k-point, with the atoms relaxed from where r²SCAN left them after a search in PBEsol, and also from where the other hybrid did, and corrected for its size, with r²SCAN's changes of energy in a larger supercell of 168 atoms", "program": "Our DFT code, after the semilocal runs in VASP 6.6.1, with our own scripts for the search, the relaxations and the size correction", "known_error": "As it's run here, against 9 measured levels of interstitials (all in Si or Ge), this method was 0.13 eV off on average, or 12% of the gap (28% at worst), where guessing mid-gap is 26% off. Any that it didn't find in the gap (2) count as at its edge. That missed our pass mark, since it lacked over a fifth of the levels. It gave no value for 1 more. The tests of the method as it's run here weren't blind: the calculation, and our rules for which values count, were refined after results on those cases had been seen, though nothing was fitted to them."}, "values": {"host_band_gap_eV": 4.08, "stable_charges": null, "transition_levels": [{"charges": "+6/+5", "above_valence_band_eV": null, "below_conduction_band_eV": null}, {"charges": "+5/+4", "above_valence_band_eV": 0.67, "below_conduction_band_eV": 3.42}, {"charges": "+4/+3", "below_conduction_band_eV": 2.88}, {"charges": "+3/+2", "above_valence_band_eV": 3.59, "below_conduction_band_eV": 0.49}, {"charges": "+2/+1", "above_valence_band_eV": 3.79, "below_conduction_band_eV": 0.29}, {"charges": "+1/0", "above_valence_band_eV": null, "below_conduction_band_eV": null}], "capture_of_a_carrier": {"charge_before": 4, "captures": "electron", "zero_phonon_line_eV": 2.88, "relaxation_energy_eV": 1.21, "mean_phonon_energy_meV": 77, "huang_rhys_factor": 15.7, "classical_barrier_to_nonradiative_capture_eV": 0.57, "emission_peak_if_radiative_eV": 1.67, "emission_width_at_300_K_eV": 0.76}}}, "DD-RSH-CAM": {"method": {"name": "DD-RSH-CAM supercell at one k-point, with the atoms relaxed from where r²SCAN left them after a search in PBEsol, and also from where the other hybrid did, and corrected for its size, with r²SCAN's changes of energy in a larger supercell of 168 atoms", "program": "Our DFT code, after the semilocal runs in VASP 6.6.1, with our own scripts for the search, the relaxations and the size correction", "known_error": "As it's run here, against 9 measured levels of interstitials (all in Si or Ge), this method was 0.23 eV off on average, or 20% of the gap (54% at worst), and mostly too high, where guessing mid-gap is 26% off. Any that it didn't find in the gap (2) count as at its edge. That missed our pass mark, since it lacked over a fifth of the levels. It gave no value for 1 more. The tests of the method as it's run here weren't blind: the calculation, and our rules for which values count, were refined after results on those cases had been seen, though nothing was fitted to them."}, "values": {"host_band_gap_eV": 4.82, "stable_charges": [5, 3, 2, 1, 0], "further_charges_may_be_stable": true, "transition_levels": [{"charges": "+5/+3", "above_valence_band_eV": 1.08, "below_conduction_band_eV": 3.74}, {"charges": "+3/+2", "above_valence_band_eV": 4.07, "below_conduction_band_eV": 0.75}, {"charges": "+2/+1", "above_valence_band_eV": 4.29, "below_conduction_band_eV": 0.53}, {"charges": "+1/0", "above_valence_band_eV": 4.66, "below_conduction_band_eV": 0.15}]}}}, "formation_energy_from_the_elements_in_mid_gap": {"about": "The guest comes from its element at 0 K, and any atom that it replaces returns to its own, so no compound limits their chemical potentials. The Fermi level is in the middle of HSE06's gap, and each method has its own lowest charge there. The elements have r²SCAN's structures and magnetic orders in each method, but for weak moments and moves worth under 0.05 eV, and any change that r²SCAN found in a larger supercell is added in each. Unless it's noted otherwise, the r²SCAN and rev-vdW-DF2 values are VASP's, shifted by our DFT code's difference from it on single points in r²SCAN. The HSE06 value comes from the same code and supercells as its levels, with no dispersion forces. The rev-vdW-DF2 value comes from single points in VASP on r²SCAN's structures and spins, at each charge within 0.5 eV of the lowest in r²SCAN. HSE06's and rev-vdW-DF2's formation energies haven't been checked against measurements.", "r²SCAN": {"program": "VASP, shifted towards our DFT code", "charge": 3, "energy_eV": -4.8}, "HSE06": {"no_value": "It isn't settled in this method."}, "rev-vdW-DF2": {"program": "VASP, shifted towards our DFT code", "charge": 3, "energy_eV": -3.85}, "agreement": {"on_the_sign": "they agree", "spread_eV": 0.95, "spread_as_percent_of_the_mean_size": 22}}, "explaining_quantities": {"about": "These are for the first supercell, and the charges that came out stable, except those whose energy is only an estimate. Each functional relaxes from the last one's structure, and stops once it's predicted to gain under 8 meV more (16 in r²SCAN, after its first step), so distances may be a few hundredths of an Å off its own minimum, or still the last one's. One k-point can split bonds that should be equal, by as much as 6% for a soft centre in a narrow gap, and so a splitting of that size doesn't show a real distortion. A guest's move off its site may be false too. Orbitals are Kohn–Sham ones at the supercell's one k-point, which misses the band edges, and count from that functional's own valence-band top with no correction for the cell's charge, so they aren't transition levels. The nearest atoms needn't all be bonded.", "host_band_edges_on_r²SCAN's_structure_with_the_mean_potentials_aligned": {"r²SCAN": {"valence_band_top_eV": 0.0, "conduction_band_bottom_eV": 3.01}, "HSE06": {"valence_band_top_eV": -0.7, "conduction_band_bottom_eV": 3.36}}, "host_static_permittivity_in_r²SCAN_principal_values": [17.1, 30.3, 58.0], "r²SCAN": {"moments_and_shares": "within VASP's atomic spheres", "by_charge": {"+6": {"is_settled": false, "nearest_atoms_Å": {"O": [1.65, 1.66, 1.77, 1.82, 2.05]}, "largest_move_of_a_host_atom_Å": 0.41, "the_cell's_moment_μB": 0, "highest_filled_orbital": {"eV": -0.13, "percent_on_the_guest": 0}, "lowest_empty_orbital": {"eV": 1.23, "percent_on_the_guest": 68}}, "+5": {"nearest_atoms_Å": {"O": [1.65, 1.76, 1.82, 1.9, 1.99]}, "largest_move_of_a_host_atom_Å": 0.41, "the_cell's_moment_μB": 1, "moment_on_the_guest_μB": 1.06, "highest_filled_orbital": {"eV": 0.4, "percent_on_the_guest": 60}, "lowest_empty_orbital": {"eV": 1.46, "percent_on_the_guest": 64}}, "+4": {"nearest_atoms_Å": {"O": [1.76, 1.84, 1.89, 1.9, 1.97, 2.12]}, "largest_move_of_a_host_atom_Å": 0.31, "the_cell's_moment_μB": 2, "moment_on_the_guest_μB": 1.84, "highest_filled_orbital": {"eV": 0.69, "percent_on_the_guest": 62}, "lowest_empty_orbital": {"eV": 1.74, "percent_on_the_guest": 68}}, "+3": {"nearest_atoms_Å": {"O": [1.91, 1.92, 1.94, 1.94, 1.99, 2.02]}, "largest_move_of_a_host_atom_Å": 0.25, "the_cell's_moment_μB": 3, "moment_on_the_guest_μB": 2.52, "highest_filled_orbital": {"eV": 1.07, "percent_on_the_guest": 71}, "lowest_empty_orbital": {"eV": 3.07, "percent_on_the_guest": 3}}, "+2": {"nearest_atoms_Å": {"O": [1.94, 1.94, 1.94, 1.96, 2.0, 2.07]}, "largest_move_of_a_host_atom_Å": 0.23, "the_cell's_moment_μB": 2, "moment_on_the_guest_μB": 2.4, "highest_filled_orbital": {"eV": 2.73, "percent_on_the_guest": 10}, "lowest_empty_orbital": {"eV": 3.08, "percent_on_the_guest": 2}}, "+1": {"nearest_atoms_Å": {"O": [1.92, 1.97, 1.97, 1.97, 2.0, 2.05]}, "largest_move_of_a_host_atom_Å": 0.18, "the_cell's_moment_μB": 1, "moment_on_the_guest_μB": 2.26, "highest_filled_orbital": {"eV": 2.76, "percent_on_the_guest": 10}, "lowest_empty_orbital": {"eV": 3.1, "percent_on_the_guest": 2}}}}, "HSE06": {"moments_and_shares": "Hirshfeld's and Voronoi's, in our DFT code", "by_charge": {"+6": {"is_settled": false, "nearest_atoms_Å": {"O": [1.61, 1.62, 1.74, 1.84]}, "largest_move_of_a_host_atom_Å": 0.45, "the_cell's_moment_μB": 0, "highest_filled_orbital": {"eV": -0.17, "percent_on_the_guest": 0}, "lowest_empty_orbital": {"eV": 2.4, "percent_on_the_guest": 62}}, "+5": {"is_settled": false, "nearest_atoms_Å": {"O": [1.62, 1.77, 1.79, 1.93, 1.97]}, "largest_move_of_a_host_atom_Å": 0.41, "the_cell's_moment_μB": 1, "moment_on_the_guest_μB": 1.07, "highest_filled_orbital": {"eV": -0.17, "percent_on_the_guest": 1}, "lowest_empty_orbital": {"eV": 2.62, "percent_on_the_guest": 59}}, "+4": {"is_settled": false, "nearest_atoms_Å": {"O": [1.75, 1.8, 1.93, 1.94, 1.95, 2.11]}, "largest_move_of_a_host_atom_Å": 0.3, "the_cell's_moment_μB": 2, "moment_on_the_guest_μB": 1.9, "highest_filled_orbital": {"eV": 0.05, "percent_on_the_guest": 30}, "lowest_empty_orbital": {"eV": 3.04, "percent_on_the_guest": 62}}, "+3": {"is_settled": false, "nearest_atoms_Å": {"O": [1.93, 1.96, 1.96, 1.98, 1.98, 2.01]}, "largest_move_of_a_host_atom_Å": 0.26, "the_cell's_moment_μB": 3, "moment_on_the_guest_μB": 2.68, "highest_filled_orbital": {"eV": 0.38, "percent_on_the_guest": 55}, "lowest_empty_orbital": {"eV": 4.26, "percent_on_the_guest": 1}}, "+2": {"is_settled": false, "nearest_atoms_Å": {"O": [1.93, 1.94, 1.96, 1.96, 1.98, 2.07]}, "largest_move_of_a_host_atom_Å": 0.24, "the_cell's_moment_μB": 2, "moment_on_the_guest_μB": 2.6, "highest_filled_orbital": {"eV": 3.06, "percent_on_the_guest": 6}, "lowest_empty_orbital": {"eV": 4.26, "percent_on_the_guest": 1}}, "+1": {"is_settled": false, "nearest_atoms_Å": {"O": [1.94, 1.96, 1.96, 1.97, 1.98, 2.05]}, "largest_move_of_a_host_atom_Å": 0.22, "the_cell's_moment_μB": 1, "moment_on_the_guest_μB": 2.53, "highest_filled_orbital": {"eV": 3.14, "percent_on_the_guest": 5}, "lowest_empty_orbital": {"eV": 4.28, "percent_on_the_guest": 1}}}}, "DD-RSH-CAM": {"moments_and_shares": "Hirshfeld's and Voronoi's, in our DFT code", "by_charge": {"+5": {"nearest_atoms_Å": {"O": [1.88, 1.91, 1.93, 1.94, 1.97, 2.01]}, "largest_move_of_a_host_atom_Å": 0.4, "the_cell's_moment_μB": 1, "moment_on_the_guest_μB": 2.63, "highest_filled_orbital": {"eV": -0.18, "percent_on_the_guest": 1}, "lowest_empty_orbital": {"eV": 3.59, "percent_on_the_guest": 6}}, "+3": {"nearest_atoms_Å": {"O": [1.92, 1.96, 1.96, 1.97, 1.98, 2.01]}, "largest_move_of_a_host_atom_Å": 0.27, "the_cell's_moment_μB": 3, "moment_on_the_guest_μB": 2.74, "highest_filled_orbital": {"eV": -0.14, "percent_on_the_guest": 6}, "lowest_empty_orbital": {"eV": 5.04, "percent_on_the_guest": 0}}, "+2": {"nearest_atoms_Å": {"O": [1.93, 1.94, 1.95, 1.96, 1.97, 2.05]}, "largest_move_of_a_host_atom_Å": 0.26, "the_cell's_moment_μB": 2, "moment_on_the_guest_μB": 2.71, "highest_filled_orbital": {"eV": 3.11, "percent_on_the_guest": 2}, "lowest_empty_orbital": {"eV": 5.04, "percent_on_the_guest": 0}}, "+1": {"nearest_atoms_Å": {"O": [1.94, 1.95, 1.95, 1.95, 1.97, 2.04]}, "largest_move_of_a_host_atom_Å": 0.26, "the_cell's_moment_μB": 1, "moment_on_the_guest_μB": 2.68, "highest_filled_orbital": {"eV": 3.23, "percent_on_the_guest": 2}, "lowest_empty_orbital": {"eV": 5.07, "percent_on_the_guest": 1}}, "0": {"nearest_atoms_Å": {"O": [1.94, 1.95, 1.96, 1.98, 1.98, 2.05]}, "largest_move_of_a_host_atom_Å": 0.26, "the_cell's_moment_μB": 0, "moment_on_the_guest_μB": 2.65, "highest_filled_orbital": {"eV": 3.48, "percent_on_the_guest": 2}, "lowest_empty_orbital": {"eV": 5.06, "percent_on_the_guest": 0}}}}}, "structure": {"host": {"relaxed_in": "r²SCAN", "relaxed_by": "our DFT code", "cell": {"a": 12.795, "b": 4.893, "c": 5.577, "beta": 104.55}, "sites": [["Nb", "8f", 0.1403, 0.2423, 0.2512], ["O", "4e", 0, 0.1056, 0.25], ["O", "8f", 0.1099, 0.4453, 0.9734], ["O", "8f", 0.2055, 0.07, 0.6279]], "starting_structure": "a measured one from the Crystallography Open Database"}, "defect_in_r²SCAN": {"supercell_vectors_Å": [[6.397, -7.339, 0.03], [-7.823, -2.446, 5.362], [-4.971, -7.339, -5.421]], "the_16_nearest_atoms_from_the_guest_by_charge_Å": {"+6, not settled": [["O", 0.28, -0.57, 1.52], ["O", -1.49, -0.57, -0.45], ["O", 1.02, -1.22, -0.79], ["O", -0.5, 1.68, 0.5], ["O", 0.07, 0.78, -1.89], ["O", 1.94, 0.97, -0.05], ["Nb", 1.24, -2.62, 0.7], ["Nb", 2.02, 0.28, -2.19], ["O", -0.6, -2.99, 0.52], ["Nb", -1.77, 0.32, -2.54], ["Nb", 1.32, 2.8, 0.64], ["O", 2.86, -1.4, 1.25], ["O", -2.4, -1.32, 2.07], ["O", 1.48, 1.78, 2.61], ["Nb", -2.48, -2.4, 0.59], ["O", -2.66, 1.72, -1.52]], "+5": [["O", -1.49, -0.59, -0.4], ["O", 0.37, -0.63, 1.6], ["O", 1.07, -1.29, -0.73], ["O", -0.53, 1.7, 0.67], ["O", 0.08, 0.76, -1.84], ["O", 1.93, 0.95, 0.02], ["Nb", 2.01, 0.19, -2.15], ["Nb", 1.23, -2.6, 0.76], ["Nb", -1.79, 0.31, -2.46], ["Nb", 1.27, 2.76, 0.69], ["O", -0.61, -3.03, 0.6], ["O", -2.65, 1.7, -1.44], ["Nb", 0.49, 0.31, 3.44], ["O", -2.41, -1.35, 2.14], ["O", 2.91, -1.44, 1.32], ["Nb", -2.34, 2.54, 0.64]], "+4": [["O", -1.56, -0.71, -0.4], ["O", 1.05, -1.33, -0.7], ["O", -0.57, 1.66, 0.7], ["O", 0.32, -0.74, 1.72], ["O", 0.04, 0.72, -1.84], ["O", 1.91, 0.91, 0.09], ["Nb", 1.98, 0.14, -2.11], ["Nb", -1.84, 0.21, -2.3], ["Nb", 1.18, -2.6, 0.81], ["Nb", 1.25, 2.71, 0.75], ["O", -0.64, -3.09, 0.66], ["Nb", 0.45, 0.18, 3.4], ["O", -2.71, 1.67, -1.39], ["Nb", -2.39, 2.5, 0.68], ["Nb", -2.49, -2.41, 0.71], ["O", 2.9, -1.49, 1.38]], "+3": [["O", 0.26, -0.82, 1.7], ["O", -0.7, 1.65, 0.68], ["O", 0.98, -1.47, -0.8], ["O", -1.71, -0.81, -0.46], ["O", -0.04, 0.67, -1.88], ["O", 1.83, 0.84, 0.06], ["Nb", 1.88, 0.04, -2.15], ["Nb", -1.92, 0.07, -2.17], ["Nb", 1.08, -2.62, 0.71], ["Nb", 1.12, 2.65, 0.71], ["O", -0.75, -3.18, 0.66], ["Nb", 0.35, 0.11, 3.38], ["O", 1.34, 1.64, 2.74], ["O", 2.81, -1.56, 1.33], ["Nb", -2.51, 2.43, 0.64], ["O", -2.83, 1.62, -1.43]], "+2": [["O", -0.67, 1.67, 0.72], ["O", -1.7, -0.86, -0.38], ["O", 1.02, -1.47, -0.75], ["O", 0.29, -0.81, 1.76], ["O", 0.06, 0.71, -1.86], ["O", 1.89, 0.85, 0.12], ["Nb", -1.85, 0.12, -2.1], ["Nb", 1.92, 0.05, -2.06], ["Nb", 1.11, -2.61, 0.79], ["Nb", 1.16, 2.63, 0.78], ["O", -0.7, -3.2, 0.75], ["Nb", 0.38, 0.09, 3.43], ["O", 1.37, 1.64, 2.8], ["O", -2.81, 1.63, -1.36], ["O", 2.85, -1.56, 1.4], ["Nb", -2.48, 2.43, 0.71]], "+1": [["O", -0.79, 1.58, 0.75], ["O", 0.26, -0.84, 1.76], ["O", 0.98, -1.53, -0.77], ["O", -1.72, -0.89, -0.37], ["O", 0.01, 0.71, -1.87], ["O", 1.9, 0.75, 0.1], ["Nb", 1.88, 0.01, -2.04], ["Nb", -1.88, 0.08, -2.09], ["Nb", 1.05, 2.54, 0.76], ["Nb", 1.06, -2.63, 0.79], ["O", -0.75, -3.22, 0.75], ["Nb", 0.33, 0.06, 3.45], ["O", 1.32, 1.6, 2.79], ["O", 2.81, -1.6, 1.39], ["O", -2.87, 1.6, -1.36], ["Nb", -2.55, 2.42, 0.71]]}}}, "notes": {"on all the methods": ["Charges from +6 to 0 were calculated, in a supercell of 70 atoms whose images lie 9.7 Å apart. There, at one mean-value k-point, away from Γ, VASP relaxed 144 defect structures with PBEsol, and then, with r²SCAN, the best at each charge that the defect held. A relaxation stops, often at its first step in the second functional, once it is predicted to gain under 4 meV more in the first or 8 meV in the second (16 after its first step), and that gain is counted. One that runs out of steps may have up to 50 meV left. The size correction (after Kumagai and Oba) uses a static permittivity of 17 to 58 by axis. Of the structures in PBEsol, 84 began from random places, at charges of +6, +5, +4, +3, +2, +1 and 0, and three of these came to no usable end. Where PBEsol left other forms near the best there, the lowest few were relaxed in r²SCAN too. That stage found no clearly lower state that is counted.", "Only its likeliest places and some random ones were calculated, so a lower one may have been missed.", "A guest that takes a host atom's site, and leaves that atom between the others, can count as this defect too, but the search often misses such forms. The values aren't compared with those of the two as separate defects, which may cost less.", "Only the nearest neighbours are listed, so longer bonds may be left out.", "Every value leaves out spin–orbit coupling, which in r²SCAN hardly changes the host's gap.", "The host was relaxed with its symmetry kept. On a coarser k-mesh that both codes took, VASP's gap with the supercell's PAW files differs from our DFT code's in HSE06 by −0.085 eV (−2.1%), and in DD-RSH-CAM by −0.088 eV (−1.8%). The conduction-band bottom is set by our DFT code's gap, so depths below it from VASP's cells would change by as much against VASP's own.", "DD-RSH-CAM's share of exact exchange comes from the electronic permittivity in r²SCAN, and wasn't made self-consistent. Fitted to the screening in the random-phase approximation on r²SCAN's bands, its inverse range is 1.41 Å⁻¹.", "The search can still miss a lower structure. In 91 settled defects of a random sample, twelve further random starting structures at each charge that they held lowered the least energy at some Fermi level by over 0.1 eV in 11, in r²SCAN's first supercell. The median of those falls was 0.4 eV (17% of the gap), and the largest 1.9 eV. Counting unstable charges too, 27 of 424 states fell by over 0.1 eV. This record's values include no such further random structures.", "To scale any error here, 0.1 eV is 2.5% of this crystal's gap in HSE06. The tests and other runs of ours that the methods' notes cite mostly used earlier builds of the programs."], "on r²SCAN": ["Aligned by the mean electrostatic potential, HSE06's valence-band top lies 0.70 eV below r²SCAN's, and its conduction-band bottom 0.35 eV above r²SCAN's, whose gap is 3.01 eV with the supercell's settings. Unless it is said below, a deep level stays put while those edges move, so its depth changes by that edge's shift.", "With r²SCAN, VASP also relaxed the states that are stable or nearly so in a larger supercell, of 168 atoms whose images lie 12.8 Å apart, and corrected them likewise. That changed their energies by +0.50 eV at +5, +0.26 eV at +4, +0.13 eV at +3, −0.01 eV at +2, 0.00 eV at +1 and +0.05 eV at 0. One more state was run in that cell, but at a charge of +6, not every run there finished and came to rest, so its energy is less sure. The results include those changes, while the structures and the relaxation that follows a capture are the first cell's. Any other charge takes the change of the nearest one that was repeated. Counting from the valence-band top, the first cell alone gave (+6/+5) at 0.94 eV; (+5/+4) at 1.41 eV; (+4/+3) at 1.75 eV; (+3/+2) at 3.59 eV; (+2/+1) at 3.62 eV; (+1/0) not settled. Not all of that is settled. A still larger cell might move (+5/+4), (+4/+3), (+3/+2) and the formation energy by up to as much again, either way.", "The level (+1/0) isn't given: a further electron may well be held like the one before it, but this method can't show how deeply. It isn't known whether the defect can turn negative.", "At a charge of +4, with two unpaired electrons and 88% of the atoms' spin on one Cr, it has 6 O at 1.76 to 2.12 Å. At a charge of +3, with three unpaired electrons and 92% of the atoms' spin on one Cr, it has 6 O at 1.91 to 2.02 Å. At a charge of +5, with one unpaired electron and 80% of the atoms' spin on one Cr, it has 5 O at 1.65 to 1.99 Å. At a charge of +2, with two unpaired electrons and 73% of the atoms' spin on one Cr, it has 6 O at 1.94 to 2.07 Å. At a charge of +6, it has 4 O at 1.65 to 1.82 Å.", "From its element at 0 K, whatever else that would form, it costs 1.45 eV less.", "At a charge of +4 the defect can capture an electron from the conduction-band bottom, which frees 2.44 eV. The atoms then move, by 2.6 amu^½ Å in mass-weighted distance, and give 0.98 eV to phonons, so the emission peaks at 1.47 eV. Of that relaxation, 0.17 eV is the correction for the cell's size, mostly for the ions' polarisation beyond it. The motion and its forces are only those within the cell. By the forces that set off that motion, the phonons' mean energy is 70 meV, and so the Huang–Rhys factor is 14. That makes the band 0.61 eV wide at half its height in the cold, and 0.66 eV at 300 K. The two states' parabolas cross 0.55 eV up, which is the classical barrier to capture without light. Any error in HSE06's gap passes into these energies. Stiff modes rule the phonons' mean energy, so the Huang–Rhys factor is a lower bound. This isn't the light of a transition within Cr's own d or f shells, which wasn't calculated. In our tests of an earlier version of this method in GaN, emission peaks were 0.15 to 0.9 eV too low, or 4 to 26% of its gap.", "At a charge of +4 at least one starting structure didn't settle, or moved atoms too far out for this cell, and is left out. Where Cr has a partly filled d or f shell, its levels are less sure, since r²SCAN misplaces such a shell. At a charge of +6 the correction for the cell's size is 2.7 eV. It takes the charge as a point, and hasn't been tested here at so high a charge, so what rests on that state is less sure than usual.", "These further numbers aren't settled. By r²SCAN's own states, at +6, +5, +4, +3, +2, +1 and 0, (+1/0) lies 0.18 eV inside the conduction band.", "At a charge of +6 the larger supercell gave no usable energy for its lowest state, so that charge's energy and levels aren't settled. Whether a charge more positive than +5 is stable isn't known, since that turns on an energy that this method can't give.", "These numbers aren't settled, and are only for information. With the Fermi level at the valence-band top, the formation energy came out at −13.19 eV at a charge of +6 and 1.67 eV or less at 0. A bound isn't a run's energy, but that of the next charge with a weakly bound carrier added. Counted from the valence-band top, the runs put the level (+6/+5) at 0.94 eV.", "O₂ is taken as no richer than at 1000 K and 1 bar, and all else is at 0 K. With the Fermi level less than 3.15 eV above the valence-band top its energy is below zero, so it would form until it had pushed the Fermi level back.", "The size correction reaches 2.0 eV in the first supercell, so the energy at a charge of +5 and +4 is less sure. The charge +2 is stable by only 0.09 eV, which is within this method's error, so it may not be stable at all. Its structure at a charge of +1 isn't described here, and may differ by bonds that are broken or made. In such a compound of Nb, HSE06's gap may be too wide as well as too narrow, and the levels' depths err with it. The edges' error also passes into the formation energies of charged states, and of those with a shallow or localised carrier.", "The chemical potentials rest on energies at 0 K in r²SCAN, by our DFT code, of the elements, the host and any competing phases, each relaxed within its symmetry and searched for lower magnetic states in small cells. Those phases were picked from lists of known and predicted crystals by earlier calculations and learned potentials' estimates, so one may have been missed. Unmeasured cells that seem to be only the host with a little of the guest weren't counted.", "The potentials depend on a compound of which our lists have no measured structure. If it isn't really so stable, the defect would usually cost less."], "on HSE06": ["Our DFT code then relaxed the perfect cell and eight of the defect's structures in HSE06, on the same lattice. The perfect cell's atoms moved by up to 0.11 Å, which gained 1.05 eV, and the defect's structures were given the same moves beforehand. The valence-band top and the gap of 4.08 eV are HSE06's by our DFT code for the crystal's own cell, whose atoms were relaxed likewise, but on a k-mesh and with its symmetry kept. That widened the gap by 0.02 eV.", "The study in r²SCAN has these doubts. At a charge of +6 the larger supercell gave no usable energy for its lowest state, so that charge's energy and levels aren't settled. Whether a charge more positive than +5 is stable isn't known, since that turns on an energy that this method can't give. The hybrid started only from its structures and what those became in the other hybrid, so a level beside a charge of +6 isn't settled here either.", "At each structure's end our DFT code searched for a lower electronic state, with the net spin free. The atoms were held in that search, so it can miss a state that is lower only once they have moved. At a charge of 0 the state that counts is that search's, with opposed moments and no net spin, and lies 1.03 eV below the state with no net spin from which the search began, which is part of its gain on relaxing.", "At a charge of +5 the defect was also relaxed from the structure and spin that it has in DD-RSH-CAM, which gave no clearly lower state that it holds tightly.", "With r²SCAN, VASP also relaxed the states that are stable or nearly so in a larger supercell, of 168 atoms whose images lie 12.8 Å apart, and corrected them likewise. That changed their energies by +0.50 eV at +5, +0.26 eV at +4, +0.13 eV at +3, −0.01 eV at +2, 0.00 eV at +1 and +0.05 eV at 0. One more state was run in that cell, but at a charge of +6, not every run there finished and came to rest, so its energy is less sure. HSE06 wasn't run in that cell, and its energies at those charges are given the same changes. A still larger cell might move a level by up to as much again, either way. Any other charge takes the change of the nearest one that was repeated.", "As the Fermi level rises through the gap, the defect's charge seems to go from +6 to +5, then +4, then +3, then +2, then +1, then 0. (+6/+5) isn't settled, and came out 0.39 eV above the valence-band top and 3.69 eV below the conduction-band bottom. (+5/+4) lies 0.67 eV above the valence-band top and 3.42 eV below the conduction-band bottom. (+4/+3) lies 1.20 eV above the valence-band top and 2.88 eV below the conduction-band bottom. (+3/+2) lies 3.59 eV above the valence-band top and 0.49 eV below the conduction-band bottom. (+2/+1) lies 3.79 eV above the valence-band top and 0.29 eV below the conduction-band bottom. (+1/0) isn't settled: at a charge of 0, a further electron may well be held like the one before it, but this method can't show by how much. It isn't known whether the defect can turn negative.", "Counting from the valence-band top, the study from r²SCAN's energies, in HSE06's gap of 4.06 eV on r²SCAN's structure, has (+6/+5) at 0.94 eV; (+5/+4) at 1.17 eV; (+4/+3) at 1.62 eV; (+3/+2) at 3.45 eV; (+2/+1) at 3.62 eV; (+1/0) not settled. Not all of that study's levels are settled.", "At a charge of +4, with two unpaired electrons and 89% of the atoms' spin on one Cr, it has 6 O at 1.75 to 2.11 Å. At a charge of +5, with one unpaired electron and 82% of the atoms' spin on one Cr, it has 5 O at 1.62 to 1.97 Å. At a charge of +3, with three unpaired electrons and 89% of the atoms' spin on one Cr, it has 6 O at 1.93 to 2.01 Å. At a charge of +6, it has 4 O at 1.61 to 1.84 Å. At a charge of +2, with two unpaired electrons and 73% of the atoms' spin on one Cr, it has 6 O at 1.93 to 2.07 Å.", "The defect's own relaxation in HSE06 gained 0.57 eV at +6, 0.34 eV at +5, 0.18 eV at +4, 0.08 eV at +3, 0.13 eV at +2, 0.18 eV at +1 and 1.13 eV at 0.", "At a charge of +4 the defect can capture an electron from the conduction-band bottom, which frees 2.88 eV. The atoms then move, by 2.6 amu^½ Å in mass-weighted distance, and give 1.21 eV to phonons, so the emission peaks at 1.67 eV. Of that relaxation, 0.18 eV is the correction for the cell's size, mostly for the ions' polarisation beyond it. The motion and its forces are only those within the cell. By the forces that set off that motion, the phonons' mean energy is 77 meV, and so the Huang–Rhys factor is 16. That makes the band 0.72 eV wide at half its height in the cold, and 0.76 eV at 300 K. The two states' parabolas cross 0.57 eV up, which is the classical barrier to capture without light. Any error in HSE06's gap passes into these energies. Stiff modes rule the phonons' mean energy, so the Huang–Rhys factor is a lower bound. This isn't the light of a transition within Cr's own d or f shells, which wasn't calculated. This hybrid's light, as it's calculated here, wasn't checked against measurement.", "At a charge of +4 at least one starting structure didn't settle, or moved atoms too far out for this cell, and is left out. Where Cr has a partly filled d or f shell, its levels are less sure, since its starting structures and spins come from semilocal functionals, and a hybrid too can misplace such a shell. At a charge of +6 the correction for the cell's size is 1.2 eV. It takes the charge as a point, and hasn't been tested here at so high a charge, so what rests on that state is less sure than usual.", "These further numbers aren't settled. By HSE06's own states, at +6, +5, +4, +3, +2, +1 and 0, (+1/0) lies 0.03 eV inside the conduction band.", "The charge +2 is stable by only 0.10 eV, which is within this method's error, so it may not be stable at all. In such a compound of Nb, HSE06's gap may be too wide as well as too narrow, and the levels' depths err with it."], "on DD-RSH-CAM": ["Our DFT code then relaxed the perfect cell and eight of the defect's structures in DD-RSH-CAM, on the same lattice. The perfect cell's atoms moved by up to 0.15 Å, which gained 1.88 eV, and the defect's structures were given the same moves beforehand. The valence-band top and the gap of 4.82 eV are DD-RSH-CAM's by our DFT code for the crystal's own cell, whose atoms were relaxed likewise, but on a k-mesh and with its symmetry kept. That hardly changed the gap. DD-RSH-CAM's share of exact exchange falls from 100% at short range to 18% at long range, which is the inverse of the crystal's electronic permittivity, and is half way between at 0.3 Å. Where a band edge is made of d levels whose shell isn't full, DD-RSH-CAM's gap can be far too wide: by 1 to 3 eV in the monoxides from MnO to NiO (Liu et al., 2020, J. Phys.: Condens. Matter 32, 015502). In our tests it is 0.7 eV too wide in TiO₂, whose shell is empty, and in LiCoO₂, whose cobalt has no moment, it is 6.5 eV where HSE06 gives 4.2.", "The study in r²SCAN has these doubts. At a charge of +6 the larger supercell gave no usable energy for its lowest state, so that charge's energy and levels aren't settled. Whether a charge more positive than +5 is stable isn't known, since that turns on an energy that this method can't give. The hybrid started only from its structures and what those became in the other hybrid, so a level beside a charge of +6 isn't settled here either.", "At each structure's end our DFT code searched for a lower electronic state, with the net spin free. The atoms were held in that search, so it can miss a state that is lower only once they have moved. At a charge of 0 the state that counts is that search's, with opposed moments and no net spin, and lies 2.85 eV below the state with no net spin from which the search began, which is part of its gain on relaxing.", "At a charge of +5 the defect was also relaxed from the structure and spin that it has in HSE06, which gave no clearly lower state that it holds tightly.", "With r²SCAN, VASP also relaxed the states that are stable or nearly so in a larger supercell, of 168 atoms whose images lie 12.8 Å apart, and corrected them likewise. That changed their energies by +0.50 eV at +5, +0.26 eV at +4, +0.13 eV at +3, −0.01 eV at +2, 0.00 eV at +1 and +0.05 eV at 0. One more state was run in that cell, but at a charge of +6, not every run there finished and came to rest, so its energy is less sure. DD-RSH-CAM wasn't run in that cell, and its energies at those charges are given the same changes. A still larger cell might move a level by up to as much again, either way. Any other charge takes the change of the nearest one that was repeated.", "As the Fermi level rises through the gap, the defect's charge goes from +5 to +3, then +2, then +1, then 0. (+5/+3) lies 1.08 eV above the valence-band top and 3.74 eV below the conduction-band bottom. It takes more than one electron at once, but there the charge +4 lies 0.01 eV higher, so near that a negative U isn't shown. (+3/+2) lies 4.07 eV above the valence-band top and 0.75 eV below the conduction-band bottom. (+2/+1) lies 4.29 eV above the valence-band top and 0.53 eV below the conduction-band bottom. (+1/0) lies 4.66 eV above the valence-band top and 0.15 eV below the conduction-band bottom. No negative state was found to be stable in the gap.", "Counting from the valence-band top, the study from r²SCAN's energies, in HSE06's gap of 4.1 eV, has (+6/+5) at 0.94 eV; (+5/+4) at 1.17 eV; (+4/+3) at 1.62 eV; (+3/+2) at 3.45 eV; (+2/+1) at 3.62 eV; (+1/0) not settled. That puts (+6/+5) 3.12 eV, (+5/+4) 2.89 eV, (+4/+3) 2.44 eV, (+3/+2) 0.61 eV and (+2/+1) 0.44 eV below HSE06's conduction-band bottom. Not all of that study's levels are settled.", "At a charge of +5, with one unpaired electron and 57% of the atoms' spin on one Cr, it has 6 O at 1.88 to 2.01 Å. At a charge of +3, with three unpaired electrons and 91% of the atoms' spin on one Cr, it has 6 O at 1.92 to 2.01 Å. At a charge of +2, with two unpaired electrons and 72% of the atoms' spin on one Cr, it has 6 O at 1.93 to 2.05 Å. At a charge of +1, with one unpaired electron and 59% of the atoms' spin on one Cr, it has 6 O at 1.94 to 2.04 Å. At a charge of 0, it has 6 O at 1.94 to 2.05 Å.", "The defect's own relaxation in DD-RSH-CAM gained 1.19 eV at +6, 0.88 eV at +5, 0.38 eV at +4, 0.16 eV at +3, 0.30 eV at +2, 0.41 eV at +1 and 2.97 eV at 0.", "The following capture's numbers are only for information, and aren't settled, since one of its two states isn't counted as stable. At a charge of +5 the defect can capture an electron from the conduction-band bottom, which frees 3.73 eV. Of that relaxation, 0.15 eV is the correction for the cell's size, mostly for the ions' polarisation beyond it. The motion and its forces are only those within the cell. By the forces that set off that motion, the phonons' mean energy is 49 meV, and so the Huang–Rhys factor is 26. That makes the band 0.59 eV wide at half its height in the cold, and 0.69 eV at 300 K. The two states' parabolas cross 1.2 eV up, which is the classical barrier to capture without light. Any error in DD-RSH-CAM's gap passes into these energies. This capture is at the level (+5/+4), 1.09 eV above the valence-band top and 3.73 eV below the conduction-band bottom. That isn't among the levels above, since the state at a charge of +4 misses being stable by 0.01 eV where it comes nearest. In that state, with two unpaired electrons and 89% of the atoms' spin on one Cr, it has 6 O at 1.75 to 2.10 Å.", "At a charge of +4 at least one starting structure didn't settle, or moved atoms too far out for this cell, and is left out. Where Cr has a partly filled d or f shell, its levels are less sure, since its starting structures and spins come from semilocal functionals, and a hybrid too can misplace such a shell. No run was made at a negative charge, since the search stops where PBEsol shows no level of the defect's own for more electrons, so such a state isn't ruled out. At a charge of +5 the correction for the cell's size is 0.8 eV. It takes the charge as a point, and hasn't been tested here at so high a charge, so what rests on that state is less sure than usual.", "The charge +2 is stable by only 0.11 eV, which is within this method's error, so it may not be stable at all.", "The search can miss holes that are trapped on separate anions, and the hybrid was given a further start for them only where its notes say so, on one choice of atoms. So a state with several holes may lie lower than any here, by some tenths of an eV or more, which would move or add levels on the valence band's side."]}, "run_times": ["HSE06 single point, with a search for lower states, in our DFT code, 2 runs (70 to 71 atoms): 276 to 674 s each on 8 vCPUs (AMD EPYC, Intel Xeon).", "HSE06 relaxation, with a search for lower states, in our DFT code, 9 runs (70 to 71 atoms): 216 to 3,566 s each on 8 vCPUs (AMD EPYC, Intel Xeon).", "HSE06 band edges of the host in our DFT code (14 atoms): 23 s on 16 vCPUs (AMD EPYC).", "HSE06 relaxation of the host's own cell in our DFT code (14 atoms): 71 s on 8 vCPUs (AMD EPYC).", "HSE06 band edges of the host in our DFT code (14 atoms): 105 s on 8 vCPUs (Intel Xeon).", "DD-RSH-CAM single point, with a search for lower states, in our DFT code, 2 runs (70 to 71 atoms): 458 to 1,017 s each on 8 vCPUs (AMD EPYC).", "DD-RSH-CAM relaxation, with a search for lower states, in our DFT code, 9 runs (70 to 71 atoms): 336 to 4,953 s each on 8 vCPUs (AMD EPYC).", "DD-RSH-CAM band edges of the host in our DFT code (14 atoms): 26 s on 16 vCPUs (AMD EPYC).", "DD-RSH-CAM relaxation of the host's own cell in our DFT code (14 atoms): 243 s on 8 vCPUs (Intel Xeon).", "DD-RSH-CAM band edges of the host in our DFT code (14 atoms): 176 s on 8 vCPUs (Intel Xeon).", "HSE06 single point of a reference in our DFT code (2 atoms): 29 s on 8 vCPUs (AMD EPYC).", "r²SCAN single point, with a search for lower states, in our DFT code, 7 runs (70 to 71 atoms): 84 to 308 s each on 8 vCPUs (AMD EPYC, Intel Xeon).", "r²SCAN single point of a reference in our DFT code (2 atoms): 8 s on 8 vCPUs (AMD EPYC).", "G₀W₀ of the host in our DFT code (14 atoms): 17 s on 16 vCPUs (AMD EPYC).", "G₀W₀ of a doped supercell in our DFT code (71 atoms): 183 s on 16 vCPUs (Intel Xeon)."]}